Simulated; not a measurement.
{"formula": "Be(NH3)2Cl2", "space_group": "P2_1/c", "property": "spin–orbit splittings at the band edges", "method": {"name": "r²SCAN with spin–orbit coupling", "program": "dft", "known_error": "In our tests on 11 semiconductors with no atom heavier than tellurium, r²SCAN's split-off energies were typically 5% under the measured ones (in Carrier and Wei, arXiv:cond-mat/0403409), while its gaps are usually too narrow, and its spin splittings have had only one test against measurement (Sakano et al., arXiv:1205.3005)."}, "notes": ["The bands, and so the gap, were made self-consistent with spin–orbit coupling, with no atom moved.", "The crystal has an inversion, which with time reversal keeps every level twofold, so no band's spins are split.", "The remaining notes are on the crystal's structure and ground state.", "In a crystal of molecules, the gap in r²SCAN+rVV10 was typically 35 to 45% narrower than by G₀W₀ in our tests."], "values": {"r²SCAN_gap_without_the_coupling_eV": 6.06, "r²SCAN_gap_with_the_coupling_eV": 6.04, "valence_top_at": "Γ", "conduction_bottom_at": "Γ", "valence_spin_splitting_meV": 0, "valence_spin_splitting_coefficient_α_eV_Å": 0, "conduction_spin_splitting_meV": 0, "conduction_spin_splitting_coefficient_α_eV_Å": 0}, "structure": {"cell": {"a": 6.541, "b": 11.492, "c": 8.365, "beta": 129.09}, "sites": [["Be", "4e", 0.2335, 0.1326, 0.4575], ["N", "4e", 0.0408, 0.0404, 0.2514], ["N", "4e", 0.4606, 0.2032, 0.453], ["H", "4e", 0.06, 0.5851, 0.3842], ["H", "4e", 0.0976, 0.5001, 0.2474], ["H", "4e", 0.1427, 0.5228, 0.7426], ["H", "4e", 0.3829, 0.7326, 0.9041], ["H", "4e", 0.3844, 0.2266, 0.8571], ["H", "4e", 0.4619, 0.651, 0.0959], ["Cl", "4e", 0.0071, 0.7494, 0.5555], ["Cl", "4e", 0.4347, 0.0379, 0.7249]], "relaxed_in": "r²SCAN+rVV10", "starting_structure": "a calculated one from the Open Quantum Materials Database"}, "ground_state": {"method": "r²SCAN+rVV10", "program": "dft", "energy_above_hull_meV_per_atom": 0, "magnetic_order": "none"}, "notes_on_the_results": {"notes": ["Without the coupling, neither edge is a threefold level that lies clear of the other bands, so no split-off energy is given."]}, "run_times": {"this_property": ["r²SCAN single point (44 atoms, 18 k-points): 18 s on 4 vCPUs (Intel Xeon).", "r²SCAN single point (44 atoms, 84 k-points): 17 s on 16 vCPUs (Intel Xeon).", "r²SCAN single point with band energies, 3 runs (44 atoms, 18 k-points): from 4 s (bands at 5 k-points) to 17 s (bands at 78 k-points) on 16 vCPUs (Intel Xeon), summing to 27 s.", "r²SCAN+SOC single point with band energies (44 atoms, 18 k-points, with a search for the band edges over many further k-points): 38 s on 16 vCPUs (Intel Xeon).", "Together these used 23 vCPU-minutes."]}}